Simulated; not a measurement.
{"title": "The residual resistivity of NiAl (CsCl type) with Ag on sites of Al, 11.8 for each 100 of all its sites, which is 24% of its Al sites", "composition, at.%": {"Ni": 50.0, "Al": 38.2, "Ag": 11.8}, "the perfect crystal": "NiAl (CsCl type), Pm-3m (221)", "series": ["The residual resistivity of NiAl (CsCl type) with Ag on sites of Al", "The residual resistivity of NiAl (CsCl type) with defects, about 12 for each 100 of all the crystal's sites", "The residual resistivity of aluminides with Ag on sites of Al, about 12 for each 100 of all the crystal's sites"], "method": "The Kubo–Greenwood formula, summed by our own script on the levels and velocities of plane-wave PAW DFT in VASP 6.6.1, in r²SCAN, PBEsol and LDA, all on structures that PBEsol relaxed at 400 eV on 2×2×2 k-points. Each method has one self-consistent run on each cell, on 8 other inequivalent k-points, at 400 eV, with a Gaussian smearing of 0.1 eV and the PBE PAW datasets Al, Ni and Ag. These cells have no spin, since PBEsol, begun with parallel moments, had kept none over 0.15 μB by the end of its relaxation, though its iterations can lose weak ones. A periodic cell conducts perfectly by itself, so each one's conductivity, as a mean over directions, was summed with an added scattering rate η of 0.1 to 0.5 eV (a Lorentzian's half width), and fitted to 1/(ρ + aη) + cη. The result is the cells' mean ρ, and the extrapolation is our own. The atoms are at rest, so it leaves out phonons, as well as grain boundaries, surfaces, spin–orbit coupling and localisation beyond the cell.", "structures found by": "Three supercells of different shapes each had 106 Ni and 106 Al sites. In each, 25 random Al atoms were replaced by Ag. Each cell was shaken and relaxed on the learned potential PET-MAD, and PBEsol then relaxed its atoms and its cell. The disorder is frozen in, and wasn't annealed. We didn't calculate whether the crystal would hold so much, or would hold it in this form, so a real film may instead have other defects, clusters or a second phase.", "our tests": "We compared about 680 of our results with about 3 defects for each 100 sites, in PBEsol, with the dilute limit by another method and program, which they needn't match exactly. In hosts with ample carriers, about 530 defects with no spin gave a median of 0.99 times that limit, with four fifths between 0.78 and 1.22 times, and all between 0.3 and 2.5. Another 70 weak scatterers, whose limit is under 5 µΩ·cm, gave 0.8 to 2.3 times, and 34 that were run with spin 0.2 to 1.9. In semimetals and other hosts with few carriers, 46 gave 0.1 to 3.3 times. That leaves out the cases that we call unresolved and ten whose guests lay in another place, and no larger amount was compared. The functionals share these errors, so their spread is no bound on them.", "lab check": "This method narrowly passed its lab check on crystals. r²SCAN (or PBEsol, for three with moments) was off by a factor of 1.32 on average, where our limit for passing is 1.35, against the measured residual resistivities of 21 crystals with 2 to 26% of vacancies or solutes. It gave 0.6 to 1.3 times the measured value, but 3.5 times for one nitride whose perfect crystal is unstable. It put in the right order all ten pairs that differ only in amount, and whose measured values differ by over 20%. None had interstitials or exchanged atoms, and none was of NiAl, TiN, Ru, Mo, Rh or Ir.", "results": {"r²SCAN": {"the residual resistivity, in µΩ·cm": 16.4, "the same from each cell alone, µΩ·cm": [16.8, 16.9, 15.6], "the same from η of 0.2 to 0.6 eV, µΩ·cm": 17.3, "the same for the perfect crystal, which should give zero, µΩ·cm": 0.3, "states at the Fermi level, per eV and atom": 0.48, "the perfect crystal's states there": 0.38}, "PBEsol": {"the residual resistivity, in µΩ·cm": 16.2, "the same from each cell alone, µΩ·cm": [16.7, 16.3, 15.6], "the same from η of 0.2 to 0.6 eV, µΩ·cm": 17.1, "the same for the perfect crystal, which should give zero, µΩ·cm": 0.3, "states at the Fermi level, per eV and atom": 0.49, "the perfect crystal's states there": 0.39}, "LDA": {"the residual resistivity, in µΩ·cm": 16.1, "the same from each cell alone, µΩ·cm": [16.6, 16.0, 15.6], "the same from η of 0.2 to 0.6 eV, µΩ·cm": 17.0, "the same for the perfect crystal, which should give zero, µΩ·cm": 0.3, "states at the Fermi level, per eV and atom": 0.48, "the perfect crystal's states there": 0.39}}, "the methods' range, as % of their mean": 2, "the resistivity over the number of defects for each 100 of all the sites, µΩ·cm": {"r²SCAN": 1.4, "PBEsol": 1.4, "LDA": 1.4}, "each element's rough share of the states at the Fermi level within the atoms' spheres, in r²SCAN, %": {"Ni": 89, "Al": 5, "Ag": 6}, "the relaxed cells, in PBEsol": {"density, g/cm³": 7.16, "the perfect crystal's density, g/cm³": 6.1, "swelling over the perfect crystal with as many sites, % by volume (unsure by 0.5 points or more)": 4.0, "the largest principal strain of any cell against the perfect crystal, at equal volumes, % (unsure by up to 2 points)": 0.8, "rms move of the atoms from their sites, Å": 0.12, "shortest and typical distance from an atom of the first element to the nearest of the second, Å": {"Ag–Ag": [2.77, 2.86], "Ag–Al": [2.73, 2.81], "Ag–Ni": [2.5, 2.55], "Al–Al": [2.78, 2.86], "Al–Ni": [2.35, 2.41], "Ni–Ni": [2.57, 2.73]}}, "the first cell": {"vectors, Å": [[0.003, -11.548, 5.754], [2.938, -5.793, -11.544], [14.6, 2.88, 2.872]], "atoms, Å": [["Al", 4.42, -10.1, -7.28], ["Al", 4.42, -15.86, -4.32], ["Al", 4.4, -12.92, -4.29], ["Al", 4.41, -10.16, -1.47], ["Al", 4.35, -10.1, 1.4], ["Al", 4.36, -10.12, 4.3], ["Al", 4.48, -7.3, -4.37], ["Al", 4.4, -7.26, -1.39], ["Al", 4.35, -7.26, 1.39], ["Al", 4.35, -7.23, 4.27], ["Al", 4.32, -4.32, -7.22], ["Al", 4.38, -4.4, 1.32], ["Al", 7.38, -10.18, -7.32], ["Al", 4.44, -13.01, 1.44], ["Al", 4.4, -1.44, 1.37], ["Al", 7.29, -15.82, -4.34], ["Al", 7.33, -12.98, -4.34], ["Al", 7.3, -12.99, -1.42], ["Al", 7.31, -10.06, -4.36], ["Al", 7.39, -10.07, -1.43], ["Al", 7.33, -10.13, 1.5], ["Al", 7.31, -7.22, -7.26], ["Al", 7.38, -7.26, -1.44], ["Al", 7.31, -7.27, 1.45], ["Al", 7.27, -7.27, 4.31], ["Al", 7.34, -4.33, -7.23], ["Al", 7.34, -4.43, -1.42], ["Al", 7.33, -4.36, 1.48], ["Al", 7.32, -1.35, -1.38], ["Al", 10.23, -7.27, -7.37], ["Al", 7.32, -10.05, 7.13], ["Al", 10.23, -12.97, -1.47], ["Al", 10.29, -10.18, -4.39], ["Al", 10.29, -10.16, 1.39], ["Al", 10.27, -10.07, 4.29], ["Al", 10.16, -7.2, -4.4], ["Al", 10.25, -7.3, -1.4], ["Al", 10.28, -7.25, 1.43], ["Al", 10.26, -7.25, 4.25], ["Al", 13.16, -12.99, -4.35], ["Al", 10.25, -4.34, -7.31], ["Al", 10.17, -4.32, -4.33], ["Al", 10.26, -4.4, -1.4], ["Al", 10.22, -4.39, 1.43], ["Al", 10.13, -4.38, 4.31], ["Al", 10.27, -1.47, -1.46], ["Al", 10.26, -1.44, 1.42], ["Al", 13.13, -7.2, -7.27], ["Al", 10.31, 1.5, 1.43], ["Al", 13.15, -13.06, -1.4], ["Al", 13.13, -10.1, -1.49], ["Al", 13.16, -10.09, 1.44], ["Al", 13.15, -10.07, 4.37], ["Al", 13.11, -7.24, -4.42], ["Al", 13.08, -7.2, -1.43], ["Al", 13.14, -7.21, 1.48], ["Al", 13.16, -7.22, 4.3], ["Al", 13.14, -7.19, 7.22], ["Al", 13.12, -4.32, -7.22], ["Al", 13.05, -4.38, -4.38], ["Al", 13.14, -4.4, -1.43], ["Al", 13.1, -4.33, 1.48], ["Al", 13.13, -4.3, 4.35], ["Al", 13.12, -1.49, -4.3], ["Al", 13.18, -1.47, -1.39], ["Al", 16.06, -4.37, -7.28], ["Al", 16.06, -12.97, -1.41], ["Al", 16.06, -10.13, 1.38], ["Al", 1.42, -12.95, 1.41], ["Al", 16.07, -7.2, -1.53], ["Al", 1.41, -10.09, -1.42], ["Al", 1.45, -10.09, 1.42], ["Al", 1.48, -10.08, 4.32], ["Al", 16.08, -4.37, -4.32], ["Al", 1.45, -7.3, -1.47], ["Al", 1.47, -7.29, 1.43], ["Al", 4.41, -13.04, -7.24], ["Al", 1.47, -4.37, -1.48], ["Al", 1.44, -4.37, 1.42], ["Al", 1.46, -1.36, -1.41], ["Al", 4.44, -7.18, -10.05], ["Ni", 0.17, -5.84, 2.83], ["Ni", 3.0, -17.24, -5.71], ["Ni", 3.05, -14.49, -5.77], ["Ni", 2.99, -14.48, -2.96], ["Ni", 3.09, -11.57, -5.84], ["Ni", 2.79, -11.42, -2.84], ["Ni", 2.84, -11.49, 0.03], ["Ni", 2.87, -11.49, 2.82], ["Ni", 2.96, -8.62, -8.76], ["Ni", 2.99, -8.69, -5.84], ["Ni", 2.93, -8.7, -2.78], ["Ni", 2.92, -8.71, -0.03], ["Ni", 2.92, -8.69, 2.86], ["Ni", 2.89, -5.8, -8.76], ["Ni", 3.05, -5.9, -5.79], ["Ni", 2.96, -6.0, -2.83], ["Ni", 2.83, -5.9, 0.02], ["Ni", 2.92, -5.81, 2.82], ["Ni", 2.9, -2.75, -5.7], ["Ni", 2.77, -2.74, -2.9], ["Ni", 2.78, -2.88, 0.09], ["Ni", 2.87, 0.1, 0.08], ["Ni", 5.84, -14.4, -5.78], ["Ni", 5.89, -14.44, -2.93], ["Ni", 5.91, -11.6, -5.87], ["Ni", 6.05, -11.53, -2.87], ["Ni", 5.9, -11.42, 0.03], ["Ni", 5.76, -11.48, 2.8], ["Ni", 5.97, -8.79, -8.78], ["Ni", 5.99, -8.79, -5.94], ["Ni", 5.9, -8.66, -2.73], ["Ni", 5.88, -8.7, 0.01], ["Ni", 5.74, -8.64, 2.81], ["Ni", 5.67, -8.64, 5.73], ["Ni", 5.94, -5.68, -8.72], ["Ni", 5.85, -5.69, -5.92], ["Ni", 5.83, -5.92, -2.74], ["Ni", 5.92, -5.86, 0.04], ["Ni", 5.77, -5.9, 2.76], ["Ni", 5.86, -2.95, -5.89], ["Ni", 6.0, -2.87, -2.69], ["Ni", 5.96, -3.0, 0.01], ["Ni", 5.72, -2.9, 2.78], ["Ni", 5.75, 0.15, 0.09], ["Ni", 8.72, -14.46, -2.87], ["Ni", 8.65, -11.58, -5.81], ["Ni", 8.69, -11.52, -2.91], ["Ni", 8.73, -11.5, -0.04], ["Ni", 8.88, -11.49, 2.94], ["Ni", 8.8, -8.69, -5.84], ["Ni", 8.83, -8.68, -2.95], ["Ni", 8.75, -8.66, 0.09], ["Ni", 8.87, -8.65, 2.8], ["Ni", 8.94, -8.65, 5.75], ["Ni", 8.72, -5.72, -8.69], ["Ni", 8.9, -5.79, -5.97], ["Ni", 8.91, -5.83, -2.75], ["Ni", 8.79, -5.85, 0.04], ["Ni", 8.82, -5.92, 2.81], ["Ni", 8.84, -2.94, -5.96], ["Ni", 8.81, -2.94, -2.66], ["Ni", 8.84, -2.97, -0.01], ["Ni", 8.89, -2.89, 2.81], ["Ni", 8.95, 0.06, -0.02], ["Ni", 11.75, -14.49, -2.9], ["Ni", 11.76, -11.71, -5.92], ["Ni", 11.76, -11.69, -2.81], ["Ni", 11.83, -11.58, 0.0], ["Ni", 11.77, -11.5, 2.93], ["Ni", 11.63, -8.55, -5.84], ["Ni", 11.65, -8.52, -2.97], ["Ni", 11.77, -8.61, 0.08], ["Ni", 11.72, -8.68, 2.86], ["Ni", 11.67, -8.57, 5.69], ["Ni", 11.77, -5.68, -8.7], ["Ni", 11.62, -5.79, -5.84], ["Ni", 11.63, -5.8, -2.92], ["Ni", 11.69, -5.81, 0.04], ["Ni", 11.7, -5.78, 2.89], ["Ni", 11.67, -5.87, 5.63], ["Ni", 11.68, -2.98, -5.84], ["Ni", 11.73, -3.0, -2.81], ["Ni", 11.65, -2.98, -0.02], ["Ni", 11.55, -3.02, 2.89], ["Ni", 11.63, 0.0, -0.11], ["Ni", 11.52, 0.08, 2.93], ["Ni", 14.59, -14.38, -2.83], ["Ni", 14.54, -11.73, -2.83], ["Ni", 14.48, -11.55, 0.01], ["Ni", 14.51, -11.46, 2.89], ["Ni", 14.43, -8.7, -5.95], ["Ni", 14.43, -8.53, -2.81], ["Ni", 14.55, -8.59, 0.02], ["Ni", 14.59, -8.66, 2.86], ["Ni", 14.65, -8.57, 5.72], ["Ni", 14.49, -5.7, -5.81], ["Ni", 14.41, -5.82, -2.97], ["Ni", 14.5, -5.83, 0.06], ["Ni", 14.56, -5.78, 2.89], ["Ni", 14.64, -5.82, 5.71], ["Ni", 14.56, -3.0, -5.79], ["Ni", 14.4, -3.01, -2.96], ["Ni", 14.53, -3.02, 0.07], ["Ni", 14.71, -3.04, 2.86], ["Ni", 14.68, 0.07, -0.04], ["Ni", 14.78, 0.07, 2.92], ["Ag", 4.39, -12.91, -1.48], ["Ag", 4.47, -10.1, -4.3], ["Ag", 4.49, -7.26, -7.32], ["Ag", 4.41, -4.31, -4.24], ["Ag", 4.3, -4.33, -1.42], ["Ag", 4.37, -1.43, -1.39], ["Ag", 7.3, -10.06, 4.32], ["Ag", 7.31, -7.19, -4.39], ["Ag", 10.22, -13.02, -4.37], ["Ag", 7.37, -4.37, -4.3], ["Ag", 7.3, -4.38, 4.23], ["Ag", 7.35, -13.04, 1.45], ["Ag", 7.34, -1.4, 1.4], ["Ag", 10.3, -10.1, -1.45], ["Ag", 10.24, -1.49, -4.32], ["Ag", 13.11, -10.15, -4.35], ["Ag", 16.0, -10.11, -4.35], ["Ag", 13.12, -1.42, 1.48], ["Ag", 13.14, -1.47, 4.27], ["Ag", 13.14, 1.47, 1.46], ["Ag", 16.04, -10.09, -1.5], ["Ag", 16.04, -7.28, -4.41], ["Ag", 16.02, -4.43, -1.51], ["Ag", 16.05, -1.47, -4.29], ["Ag", 1.46, -4.45, -4.34]]}, "run_times": ["relaxations with the learned potential PET-MAD, and not DFT, 4 runs (212 atoms): 32 to 64 s each on 4 vCPUs (AMD EPYC).", "PBEsol test for moments, in VASP, 4 runs (212 atoms): 1,815 to 2,565 s each on 32 vCPUs (AMD EPYC).", "PBEsol relaxation, in VASP, 4 runs (212 atoms): 535 to 4,664 s each on 32 vCPUs (AMD EPYC).", "r²SCAN single point with optical matrix elements, in VASP, 6 runs (212 atoms): 2,228 to 4,645 s each on 32 vCPUs (AMD EPYC, Intel Xeon).", "PBEsol single point with optical matrix elements, in VASP, 6 runs (212 atoms): 1,692 to 3,711 s each on 32 vCPUs (AMD EPYC, Intel Xeon).", "LDA single point with optical matrix elements, in VASP, 6 runs (212 atoms): 1,559 to 3,003 s each on 32 vCPUs (AMD EPYC, Intel Xeon)."]}